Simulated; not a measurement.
{"material": "amorphous Hf₆₂Zr₃₈ oxide", "family": "amorphous high-κ oxides", "design": {"base": "Hf", "second": "Zr", "second_percent": 38, "third": null, "third_percent": 0, "fourth": null, "fourth_percent": 0, "nitrogen": 0}, "nominal_atomic_percent": {"Hf": 20.67, "O": 66.67, "Zr": 12.67}, "method": "One cell of this glass, which learned potentials quenched from the melt and DFT then relaxed. One cell's values scatter about the glass's. Springs kept the hot anions from pairing. So fast a quench leaves more disorder than a real glass has, and the composition may really crystallise or unmix. VASP then calculated the cells in r²SCAN+rVV10 at one k-point, without spin. A cell counts as relaxed if no force is over 0.15 eV/Å. A learned potential proposes how the ions follow a strain or a field, and directions in which it slides are pinned. That can leave one cell's modulus a fifth too high. The moduli are Voigt's averages, an upper bound. Neighbours are counted within 1.32 times the cation's usual distance to its three nearest anions, and their means are over the cations. The mean bond length averages each kind of bond's median. The formation energy is from the elements' crystals and molecules, whose runs had their own cutoff and k-meshes, with no correction. The electrons' responses are plain r²SCAN's. The spectrum is of independent electrons on a finer mesh, with the empty bands raised by HSE06's shift. Tauc's line is fitted where α is 30,000 to 200,000 per cm, and no gap is given where it ends well below the cells' lowest transitions. The index is at 633 nm, from ε∞ in a finite field, with that spectrum's dispersion.", "check_against_measurements": {"summary": "Against measurements on dense films and bulk glasses of oxides and oxynitrides, this method's mean error, and its root-mean-square error in a change, were: density 1% low and 5% (45 cases); Young's modulus 18% low and 21% (29 cases); index 1% high and 3% (34 cases); dielectric constant κ 3% low and 37% (76 cases); Tauc gap 13% low and 23% (31 cases, and 1 with no value). Over amorphous materials of all sorts, they were 1% high and 2% for 50 bond lengths, and 1% high and 13% for 53 coordination numbers. No formation energy or thermal conductivity was compared.", "properties": {"density": {"bar": "met", "least_change_taken_as_resolved": "12%"}, "Young's modulus": {"bar": "missed, with an error in a change of 21% (23% among films), against a bar of 11% and 64% for predicting no change", "least_change_taken_as_resolved": "26%"}, "refractive index": {"bar": "missed, with an error in a change of 4.1% among films, against a bar of 3.5% and 19% for predicting no change", "least_change_taken_as_resolved": "7%"}, "dielectric constant κ": {"bar": "missed, with an error in a change of 37% (45% among films), against a bar of 15% and 90% for predicting no change", "least_change_taken_as_resolved": "57%"}, "Tauc gap": {"bar": "missed, with an error in a change of 23%, against a bar of 9% and 39% for predicting no change", "least_change_taken_as_resolved": "26%"}, "mean bond length": {"bar": "missed, with an error in a change of 2.7% among films, against a bar of 2% and 22% for predicting no change", "least_change_taken_as_resolved": "4%"}, "mean coordination number": {"bar": "missed, with an error in a change of 13% (15% among films), against a bar of 10% and 69% for predicting no change", "least_change_taken_as_resolved": "17%"}}}, "known_limit": "In the comparison with measurements, five of nine films with much La or Zr had a calculated κ of 1.6 to 1.8 times the measured one, though two of LaLuO₃ had a third too little. So a rise in κ that comes from adding either may not be real.", "atoms_in_the_cell": {"Hf": 21, "O": 68, "Zr": 13}, "density_g_per_cm3": 7.693, "youngs_modulus_gpa": 145.922, "mean_coordination": 6.353, "mean_bond_length_angstrom": 2.114, "formation_energy_ev_per_atom": -3.685, "static_dielectric_constant": 18.646, "refractive_index": 2.107, "tauc_gap_ev": 5.098, "bulk_modulus_gpa": 131.15, "shear_modulus_gpa": 55.502, "electronic_dielectric_constant": 4.299, "hse06_gap_between_levels_at_gamma_ev": 5.011, "failures": [], "structure_from_the_learned_potential": {"cubic_cell_side_angstrom": 10.941, "positions_angstrom": {"Hf": [[5.164, 2.167, 6.017], [2.266, 8.062, 9.101], [10.126, 4.072, 0.955], [5.738, 9.88, 5.039], [5.548, 7.791, 7.777], [9.314, 7.864, 8.345], [6.478, 4.68, 8.535], [1.9, 6.514, 1.81], [4.657, 5.157, 3.491], [8.888, 3.212, 6.09], [1.972, 3.802, 10.259], [10.827, 7.206, 4.713], [3.771, 10.708, 7.809], [2.631, 0.316, 0.361], [5.554, 9.897, 10.309], [0.422, 1.213, 3.303], [3.048, 7.843, 5.287], [8.538, 0.602, 1.121], [10.815, 9.385, 0.521], [0.359, 9.98, 6.598], [1.039, 4.212, 4.102]], "O": [[8.033, 4.656, 7.252], [6.705, 5.303, 10.643], [3.849, 4.152, 10.674], [8.756, 1.617, 7.999], [5.379, 3.994, 1.902], [4.21, 6.658, 2.009], [3.23, 7.141, 7.355], [6.656, 8.205, 6.068], [9.271, 5.962, 0.922], [10.697, 5.635, 3.169], [9.453, 9.767, 7.524], [8.272, 3.997, 2.009], [2.796, 6.916, 10.767], [10.793, 3.611, 9.972], [6.711, 9.551, 3.23], [6.63, 2.999, 9.573], [8.583, 4.743, 4.778], [4.84, 3.344, 4.387], [4.404, 8.662, 3.918], [3.46, 1.583, 1.63], [1.773, 7.398, 3.708], [1.935, 4.894, 8.534], [6.653, 9.632, 8.511], [0.137, 2.999, 2.35], [3.261, 1.412, 6.783], [4.222, 8.866, 8.985], [4.395, 9.865, 1.099], [9.335, 0.726, 3.118], [1.704, 1.785, 10.235], [4.965, 3.616, 7.462], [9.315, 8.454, 10.293], [10.026, 0.252, 10.593], [1.122, 4.938, 0.733], [5.63, 0.336, 6.89], [8.883, 2.447, 0.2], [9.558, 5.929, 9.112], [10.561, 2.691, 4.962], [1.701, 9.555, 10.45], [6.662, 1.614, 1.708], [0.474, 0.894, 7.717], [0.923, 0.33, 5.192], [0.446, 7.563, 8.459], [9.492, 6.923, 6.536], [7.209, 7.204, 1.834], [3.775, 5.99, 5.157], [1.931, 2.319, 4.112], [5.801, 5.919, 6.786], [5.818, 7.918, 10.922], [2.028, 9.784, 7.828], [1.22, 8.237, 5.981], [7.179, 2.196, 5.981], [0.507, 5.54, 5.711], [5.054, 0.754, 4.346], [10.634, 3.381, 7.375], [0.502, 7.79, 1.391], [7.339, 7.093, 8.663], [6.46, 5.957, 3.973], [1.017, 0.006, 1.732], [10.328, 9.298, 4.839], [2.59, 4.875, 3.018], [4.832, 6.008, 8.941], [7.202, 10.559, 0.122], [7.741, 10.535, 5.39], [9.219, 9.622, 1.762], [8.806, 7.473, 4.077], [4.136, 0.373, 9.732], [2.333, 3.89, 6.028], [4.265, 9.236, 6.371]], "Zr": [[4.634, 5.924, 0.017], [3.579, 5.118, 7.067], [7.555, 6.279, 5.792], [8.745, 9.689, 3.757], [7.695, 0.067, 7.338], [5.436, 8.42, 2.133], [4.959, 2.009, 2.736], [6.926, 3.325, 0.564], [8.395, 5.827, 2.878], [1.326, 2.118, 6.248], [10.355, 1.747, 9.242], [7.908, 7.046, 10.869], [10.912, 5.338, 7.828]]}}, "structure_relaxed_by_dft": {"cubic_cell_side_angstrom": 10.914, "positions_angstrom": {"Hf": [[5.129, 2.164, 5.998], [2.253, 8.029, 9.068], [10.11, 4.065, 0.954], [5.717, 9.865, 5.027], [5.52, 7.774, 7.745], [9.258, 7.879, 8.316], [6.464, 4.677, 8.501], [1.901, 6.498, 1.805], [4.642, 5.149, 3.485], [8.872, 3.187, 6.088], [1.975, 3.793, 10.238], [10.807, 7.183, 4.72], [3.761, 10.676, 7.794], [2.633, 0.303, 0.356], [5.543, 9.863, 10.285], [0.427, 1.201, 3.293], [3.038, 7.826, 5.27], [8.523, 0.608, 1.127], [10.792, 9.367, 0.518], [0.358, 9.961, 6.588], [1.038, 4.196, 4.104]], "O": [[8.045, 4.648, 7.242], [6.7, 5.281, 10.595], [3.866, 4.128, 10.591], [8.765, 1.629, 7.942], [5.353, 4.004, 1.87], [4.197, 6.644, 2.005], [3.222, 7.13, 7.335], [6.635, 8.191, 6.04], [9.268, 5.947, 0.939], [10.674, 5.613, 3.174], [9.42, 9.763, 7.503], [8.254, 3.97, 2.002], [2.793, 6.886, 10.737], [10.772, 3.646, 9.926], [6.694, 9.53, 3.22], [6.638, 2.98, 9.517], [8.558, 4.715, 4.765], [4.836, 3.338, 4.366], [4.392, 8.644, 3.909], [3.429, 1.611, 1.604], [1.767, 7.379, 3.7], [1.925, 4.892, 8.52], [6.625, 9.618, 8.489], [0.144, 2.978, 2.34], [3.251, 1.403, 6.765], [4.203, 8.841, 8.968], [4.356, 9.839, 1.097], [9.313, 0.724, 3.11], [1.676, 1.78, 10.199], [4.944, 3.611, 7.441], [9.297, 8.443, 10.266], [9.996, 0.257, 10.569], [1.131, 4.916, 0.747], [5.601, 0.332, 6.858], [8.872, 2.449, 0.172], [9.484, 5.939, 9.148], [10.535, 2.677, 4.946], [1.693, 9.526, 10.41], [6.642, 1.612, 1.694], [0.482, 0.88, 7.698], [0.922, 0.319, 5.169], [0.42, 7.532, 8.445], [9.473, 6.897, 6.539], [7.19, 7.175, 1.832], [3.765, 5.977, 5.144], [1.934, 2.307, 4.106], [5.788, 5.895, 6.76], [5.803, 7.89, 10.888], [2.021, 9.75, 7.812], [1.216, 8.215, 5.979], [7.148, 2.184, 5.985], [0.512, 5.524, 5.722], [5.024, 0.756, 4.33], [10.628, 3.367, 7.355], [0.502, 7.77, 1.392], [7.314, 7.086, 8.627], [6.441, 5.939, 3.972], [1.018, 10.907, 1.719], [10.296, 9.266, 4.843], [2.585, 4.864, 3.014], [4.825, 6.004, 8.913], [7.189, 10.499, 0.158], [7.721, 10.512, 5.374], [9.204, 9.599, 1.763], [8.781, 7.442, 4.089], [4.125, 0.37, 9.711], [2.34, 3.874, 6.003], [4.252, 9.207, 6.358]], "Zr": [[4.634, 5.901, 0.02], [3.559, 5.109, 7.056], [7.544, 6.262, 5.776], [8.718, 9.646, 3.752], [7.664, 0.099, 7.311], [5.423, 8.4, 2.13], [4.936, 2.009, 2.719], [6.914, 3.316, 0.543], [8.375, 5.801, 2.88], [1.329, 2.107, 6.234], [10.349, 1.759, 9.23], [7.914, 7.014, 10.836], [10.843, 5.329, 7.856]]}}, "run_times": ["melt and quench on the learned potential PET-MAD-S 1.6 (with VASP's single points, to correct its pressure), 5 runs (102 atoms): 7,560 to 8,184 s each on 4 vCPUs (AMD EPYC).", "r²SCAN+rVV10 relaxation in VASP, 6 runs (99 to 102 atoms): 311 to 1,099 s each on 16 vCPUs (AMD EPYC, Intel Xeon).", "r²SCAN response to a field in VASP, 4 runs (102 atoms): 1,179 to 2,175 s each on 16 vCPUs (AMD EPYC, Intel Xeon).", "r²SCAN+rVV10 force constants in VASP, 4 runs (102 atoms): 566 to 886 s each on 16 vCPUs (AMD EPYC).", "r²SCAN+rVV10 elastic constants in VASP, 6 runs (99 to 102 atoms): 871 to 1,364 s each on 16 vCPUs (AMD EPYC, Intel Xeon).", "HSE06 levels in VASP, 4 runs (102 atoms): 227 to 380 s each on 16 vCPUs (AMD EPYC).", "r²SCAN optical spectrum in VASP, 4 runs (102 atoms): 579 to 1,205 s each on 16 vCPUs (AMD EPYC, Intel Xeon).", "melt and quench on the learned potential PET-MAD-S 1.6 (99 atoms): 6,242 s on 4 vCPUs (AMD EPYC)."]}